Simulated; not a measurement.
{"fragment": "Me-amd", "formula": "C4H9N2", "abbreviations": {"Me-amd": "N,N'-dimethylacetamidinate, C4H9N2"}, "face": "Ni₂Al₃(10-11)", "about": "Part of a network of reactions for the thermal atomic layer deposition of Ni2Al3 on itself. The slab was cut from the crystal at rev-vdW-DF2's lattice (a = 4.023, c = 4.895 Å), and is 8.5 Å thick, with its lowest 56% of atoms held and Al outermost. In rev-vdW-DF2 it had the lowest surface energy of 27 endings of 9 low-index faces that aren't polar, each in its smallest cell, at chemical potentials midway between those of the film's equilibria with its two neighbouring solids. In rev-vdW-DF2's tests of this slab with Cl, CO and an adatom, a finer k-mesh than the energies' moved an energy of adsorption by up to 0.01 eV (0.9%), a wider cell (where the site was the same) by 0.01 eV (0.9%), and more held layers by 0.04 eV (2.9%), where the percentages are of those energies' mean size.", "method": "Plane-wave PAW DFT. rev-vdW-DF2 made the structures and vibrations, from starts that learned potentials proposed, and r²SCAN+rVV10, optB88-vdW and RPBE are single points on those structures. optB88-vdW is close kin to rev-vdW-DF2, so their agreement shows little, and RPBE has no dispersion, so it binds large fragments too weakly. A star marks what is adsorbed. Each fragment is alone in its cell on a clean face, where a film that grows is crowded and rough. Energies are electronic, with no zero-point energy unless they say so. The slab is Al60Ni30, with its lowest 50 atoms held, in a cell of 1.21 nm² by 27.5 Å, with a dipole correction. Its k-mesh is 2×2 shifted for structures and 3×3 for energies, which are extrapolated from a Gaussian smearing of 0.2 eV. Each energy had a search for lower electronic states. rev-vdW-DF2's also tested for a magnet, and the other methods have spin only where it found one. Free molecules and solids were relaxed in rev-vdW-DF2 too, in cells and meshes of their own, and each method has one cutoff for them and the slab. Atoms count as bonded within 1.22 times the sum of their covalent radii plus 0.1 Å, and hollows of different stacking aren't told apart. Wavenumbers are with the slab held still, so by the reduced mass the stretch of a bond to one of its atoms is too low, by up to about half where that atom is much the lighter.", "search": "The learned potential PET-MAD relaxed 112 starts, which were made by docking it at random sites. It then tried 96 changes to the lowest. Another learned potential relaxed 144 more starts. DFT relaxed 4 of the proposed structures.", "known_errors": ["Against 9 binding energies of H, O and small molecules on Ru, Rh and Ir, derived from measurements, the mean absolute error was 0.33 eV (29% of the mean size) in rev-vdW-DF2, 0.49 (43%) in r²SCAN+rVV10, 0.33 (29%) in optB88-vdW and 0.29 (25%) in RPBE. In rev-vdW-DF2, all of them were too strong. RPBE's error is mostly that of NH₃ and two alkanes, which it binds too weakly or not at all. In rev-vdW-DF2, 7 differences between them of over 0.2 eV (0.61 on average) were 25% off, and 100% had the right sign. So rev-vdW-DF2 missed our pass mark (0.2 eV and 25%, with differences under 50% off and 85% right in sign). Trends between faces are barely tested. No measured case had a halogen, a precursor or a large ligand, or was on Mo or a compound.", "A random 75 early fragments were searched again, about three times as hard and from another seed. In rev-vdW-DF2 that found a state over 0.1 eV lower (3% of a mean formation energy) in 6 of them, by at most 0.8 eV. The larger ones among them had had about 50 to 65 starts on PET-MAD, where later ones have 112."], "formation_energy_eV": {"reaction": "4 CH4(g) + 2 NH3(g) → Me-amd* + 6.5 H2(g)", "rev-vdW-DF2": 1.85, "r²SCAN+rVV10": 2.29, "optB88-vdW": 1.67, "RPBE": 3.59, "range": "1.92 eV, 82% of their mean size (0.62 eV without RPBE)", "signs": "agree"}, "in_rev-vdW-DF2": {"bonded": "N to 1 Al (×2)", "bonds_to_the_slab_Å": {"N5–Al(s)": [1.96], "N11–Al(s)": [1.95]}, "own_bonds_Å": {"C1–N5": 1.47, "N5–C6": 1.34, "C6–C7": 1.51, "C6–N11": 1.34, "N11–C12": 1.47}, "bader_charge_e": -0.98, "bader_charges_e": {"C1": 0.32, "N5": -1.36, "C6": 1.02, "C7": 0.01, "N11": -1.36, "C12": 0.31}, "work_function_eV": {"clean": 3.87, "with_it": 2.99}, "largest_move_of_a_slab_atom_Å": 0.38, "poses_and_their_eV_above_it_on_the_structures_mesh": [["N to 1 Al (×2)", 0.0], ["N to 1 Al (×2)", 0.27], ["N to 2 Al; C to 1 Al; N to 1 Al", 0.42], ["N to 2 Al (×2); C to 1 Al", 0.53]], "structure_Å": "C1 0.00 0.00 2.94; H2 0.94 0.33 3.42; H3 0.25 -0.85 2.29; H4 -0.68 -0.37 3.72; N5 -0.61 1.06 2.13; C6 -1.07 2.14 2.77; C7 -0.94 2.20 4.28; H8 -1.04 3.22 4.66; H9 0.03 1.81 4.60; H10 -1.72 1.58 4.76; N11 -1.62 3.16 2.11; C12 -2.30 4.20 2.90; H13 -1.58 4.91 3.35; H14 -2.95 4.79 2.23; H15 -2.94 3.78 3.68; Al(s) -0.80 0.70 0.22; Al(s) -1.49 3.50 0.19"}, "run_times": ["a search for a fragment's poses with the learned potential PET-MAD (105 atoms): 1,181 s on 16 vCPUs (Intel Xeon).", "relaxations with a learned potential, and not DFT (105 atoms): 32 s on one shared H100.", "rev-vdW-DF2 relaxation of a slab, 5 runs (90 to 105 atoms): 31 to 345 s each on 16 vCPUs (AMD EPYC, Intel Xeon).", "rev-vdW-DF2 single point on a slab, with a search for lower electronic states, 3 runs (90 to 105 atoms): 22 to 679 s each on 16 vCPUs (AMD EPYC, Intel Xeon).", "r²SCAN+rVV10 single point on a slab, with a search for lower electronic states, 2 runs (90 to 105 atoms): 209 to 366 s each on 16 vCPUs (Intel Xeon).", "optB88-vdW single point on a slab, with a search for lower electronic states, 2 runs (90 to 105 atoms): 64 to 123 s each on 16 vCPUs (AMD EPYC, Intel Xeon).", "RPBE single point on a slab, with a search for lower electronic states, 2 runs (90 to 105 atoms): 78 to 205 s each on 16 vCPUs (AMD EPYC, Intel Xeon).", "rev-vdW-DF2 force constants of an adsorbate by finite differences in the DFT code, 3 runs (105 atoms): 569 to 661 s each on 16 vCPUs (AMD EPYC, Intel Xeon)."]}